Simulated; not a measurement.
{"material": "amorphous SiO₂/largely crystalline HfO₂ with an oxide layer of 50% Mg and 50% Sc", "family": "dipole layers between amorphous silica and largely crystalline hafnia", "design": {"dopant": "Sc", "codopant": "Mg", "share": 50}, "added_cations_1e14_per_cm2": {"Mg": 3.63, "Sc": 3.63}, "method": "Learned potentials made this structure. NEP89 quenched the two films, and PET-MAD relaxed them, and then, with every mass set to 25 u, melted the middle of the stack at 5000 K, held it at 3200 K for 4.5 ps, cooled it to 1400 K in 9 ps and then to 100 K, and relaxed it. r²SCAN at 500 eV (PAW, Γ point, dipole correction) then relaxed it for up to 12 steps, towards 0.12 eV/Å. Atoms tagged 0 stayed where the potentials put them, and those tagged 2 moved as one body. The undoped stacks' and crystalline oxides' values were calculated beforehand in the DFT code, with the same PAW files. A threshold shift is the vacuum step of a blank, which is the same stack with a layer of HfO₂, less this stack's.", "check_against_measurements": "This method missed its check: for six elements, differences between mean shifts were 0.32 V off, where 0.25 was allowed and predicting no change gives 0.44. That supports a large change's direction, and not its size. The other quantities are unchecked. Measured with Sc alone, in other stacks: −0.05 V for a whole film of its oxide, with fixed charge taken out (Adachi et al., ECS Transactions 11(4), 157, 2007).", "limits": "There is no silicon channel, gate metal or fixed charge, and the layer was put at the interface by hand. The potentials have no explicit long-range electrostatics. PET-MAD's energies favour large dipoles more than r²SCAN's do, so it probably exaggerates differences between layers. The slab's free faces can set its gap. The melt's height is fixed by an assumed volume for each oxide, which the added thickness mostly repeats.", "note": "This is one small glass. Its step scatters from glass to glass by 0.6 to 1.2 V, depending on the layer, so only the mean of many is a prediction. A state's shares are as the DFT code divides it among the atoms, and another division would give other shares.", "zero_of_the_shifts": "The blank only adds HfO₂ to HfO₂, which should shift nothing, yet its vacuum step lies 0.26 ± 0.05 V from that of the stack with no layer, for an unknown cause. So the zero of these shifts is unsure by about that much, and those from the blank were mostly more negative than the measured ones.", "threshold_shift_of_all_cells_V": {"mean": -0.277, "standard_error": 0.072, "cells": 128, "mean_from_the_stack_with_no_layer": -0.012}, "r2SCAN": {"vacuum_step_hafnia_less_silica_eV": -0.494, "slab_gap_eV": 4.096, "highest_filled_state_shares": {"O": 0.95, "Si": 0.0, "Hf": 0.05, "Sc": 0.0, "Mg": 0.0}, "lowest_empty_state_shares": {"O": 0.54, "Si": 0.11, "Hf": 0.06, "Sc": 0.23, "Mg": 0.05}, "threshold_shift_V": -1.099, "largest_force_left_eV_per_angstrom": 0.104, "dopants": {"Mg": {"effective_coordination_number": 4.54, "oxygen_bond_angstrom": 2.058, "share_of_its_oxygens_on_Si": 0.59, "share_of_its_oxygens_on_Hf": 0.47}, "Sc": {"effective_coordination_number": 4.4, "oxygen_bond_angstrom": 2.04, "share_of_its_oxygens_on_Si": 0.4, "share_of_its_oxygens_on_Hf": 0.6}}, "Si_O_Si_bridges": 42, "oxygens_on_one_Si": 12, "O_O_bonds": 0}, "structure_from_the_learned_potentials": {"cell_angstrom": [10.5, 10.5, 28.0], "elements": "O O O Si O O Si O O Si Si Si O O Si Si O Si O Si O Si Si Si O O Si O Si O O O Si Si O O Si O O Si O O Si O O O O O O O O O O Si O Si Si O O Si O O O O O O O O Si O O O O O O O Hf Hf Hf Hf Hf Hf O Hf O Hf O O O O Hf O Hf O O O Hf O O Hf O O O O O O Hf Hf O O O O Hf Hf O O O O O O O O O O Hf O O O O O Hf Hf Hf Hf O Hf O Hf O O O O O Hf O O O Sc Sc O Mg Mg O O O Sc O O Sc Mg Mg O", "tags": "100100001000001110111101111100100010100001000010111100110001100001110101211222212111111212221122221122111111212121212111212221212211222212121221111111111111111111", "positions_angstrom": [[3.543, 0.095, 11.892], [1.394, 6.51, 7.353], [8.62, 4.161, 5.096], [1.377, 7.252, 11.074], [8.257, 10.079, 8.636], [5.277, 7.773, 5.568], [3.845, 8.242, 6.136], [9.301, 0.424, 6.534], [5.348, 8.341, 10.056], [4.896, 7.31, 8.846], [1.675, 0.043, 8.721], [8.517, 4.153, 8.224], [9.757, 8.275, 7.267], [2.667, 0.768, 7.684], [6.674, 1.781, 11.16], [6.176, 5.626, 12.841], [6.214, 4.992, 14.3], [6.628, 7.547, 6.422], [4.459, 5.867, 9.396], [1.901, 10.282, 11.777], [3.976, 2.136, 9.859], [8.081, 9.822, 12.465], [4.367, 3.67, 6.138], [6.036, 8.369, 14.148], [1.243, 0.378, 13.102], [3.083, 7.114, 11.183], [8.408, 4.247, 11.264], [0.671, 6.349, 12.189], [2.022, 5.938, 5.971], [6.277, 7.185, 7.988], [7.646, 5.445, 12.116], [3.202, 4.806, 6.004], [3.911, 0.792, 6.674], [8.727, 9.536, 7.185], [6.458, 2.219, 9.609], [3.847, 7.892, 7.74], [10.45, 10.435, 14.015], [3.892, 2.138, 5.716], [4.679, 3.568, 7.728], [0.535, 7.675, 8.074], [0.061, 2.708, 6.265], [7.67, 2.867, 11.737], [7.195, 4.681, 5.766], [7.486, 8.92, 6.354], [1.434, 8.998, 8.318], [0.747, 5.16, 5.254], [9.233, 0.3, 12.965], [3.81, 9.864, 5.893], [0.539, 7.148, 9.668], [7.143, 0.194, 11.369], [7.308, 9.329, 13.806], [2.68, 2.552, 12.321], [7.202, 4.192, 7.304], [10.064, 4.243, 5.915], [8.486, 8.512, 11.63], [3.751, 5.592, 10.825], [5.148, 2.332, 8.656], [7.341, 6.294, 5.705], [0.371, 0.977, 8.52], [3.768, 1.792, 11.438], [1.816, 0.366, 10.29], [2.702, 7.331, 5.381], [9.688, 4.899, 7.367], [8.979, 2.593, 8.34], [5.714, 4.137, 5.288], [1.379, 8.776, 11.664], [2.462, 4.704, 10.785], [8.205, 4.699, 9.706], [9.943, 1.676, 7.389], [4.92, 5.162, 11.884], [5.21, 1.019, 7.67], [5.304, 1.832, 12.07], [9.96, 0.956, 22.904], [9.823, 3.019, 17.247], [4.419, 6.828, 17.77], [1.21, 3.349, 20.888], [2.963, 4.766, 21.37], [1.21, 2.104, 22.476], [8.216, 7.348, 22.479], [6.236, 3.314, 15.518], [6.462, 4.768, 21.369], [8.239, 3.9, 18.541], [0.476, 5.537, 16.77], [9.802, 4.52, 15.504], [1.582, 1.532, 18.365], [2.882, 0.336, 17.39], [6.796, 7.571, 18.38], [8.222, 8.598, 20.897], [10.017, 4.47, 19.304], [1.212, 5.877, 21.089], [9.963, 10.013, 21.382], [1.214, 8.598, 20.896], [1.107, 3.382, 18.49], [1.81, 6.886, 18.548], [9.966, 8.645, 22.859], [2.962, 8.647, 22.852], [8.212, 2.102, 22.474], [2.96, 3.399, 22.844], [6.272, 1.244, 15.446], [6.27, 6.286, 16.976], [9.961, 3.398, 22.85], [4.711, 0.628, 21.085], [1.533, 9.328, 16.948], [7.967, 5.146, 16.966], [6.405, 9.926, 19.259], [2.266, 6.954, 15.609], [4.866, 8.584, 18.745], [2.659, 5.833, 17.151], [4.714, 5.881, 21.081], [6.429, 4.609, 19.235], [6.459, 3.398, 22.84], [2.956, 4.403, 19.129], [2.96, 10.015, 21.378], [8.29, 9.032, 18.575], [2.967, 6.204, 22.898], [7.09, 2.528, 17.563], [8.214, 0.625, 21.09], [4.444, 1.722, 18.07], [2.98, 0.94, 15.459], [2.33, 3.745, 16.772], [2.961, 0.958, 22.9], [8.253, 3.171, 15.064], [1.209, 0.626, 21.091], [4.709, 3.354, 20.886], [6.461, 10.016, 21.378], [5.124, 4.492, 16.879], [6.463, 6.204, 22.897], [4.455, 2.885, 14.576], [8.217, 3.349, 20.888], [8.214, 5.878, 21.086], [0.381, 7.527, 15.909], [4.733, 3.522, 18.696], [4.71, 2.104, 22.47], [4.715, 7.351, 22.476], [9.962, 6.203, 22.902], [9.963, 4.764, 21.374], [10.408, 8.818, 14.275], [1.213, 7.35, 22.48], [4.676, 9.764, 17.182], [6.464, 8.646, 22.85], [2.974, 9.59, 19.198], [4.713, 8.603, 20.894], [6.459, 0.958, 22.898], [1.052, 8.655, 18.769], [9.97, 9.858, 19.338], [6.237, 7.611, 15.522], [8.02, 10.389, 17.208], [8.735, 1.518, 16.253], [1.188, 4.197, 12.245], [10.333, 0.849, 15.301], [9.607, 7.318, 12.983], [7.307, 9.06, 9.915], [0.839, 3.88, 14.281], [4.752, 9.279, 13.792], [9.926, 3.99, 11.584], [2.495, 2.843, 14.987], [9.805, 7.971, 17.611], [5.891, 7.261, 12.908], [4.691, 0.822, 14.395], [4.452, 8.585, 11.842], [6.143, 0.667, 17.531], [9.598, 6.358, 14.711]]}, "structure_after_r2SCAN": {"cell_angstrom": [10.5, 10.5, 28.0], "elements": "O O O Si O O Si O O Si Si Si O O Si Si O Si O Si O Si Si Si O O Si O Si O O O Si Si O O Si O O Si O O Si O O O O O O O O O O Si O Si Si O O Si O O O O O O O O Si O O O O O O O Hf Hf Hf Hf Hf Hf O Hf O Hf O O O O Hf O Hf O O O Hf O O Hf O O O O O O Hf Hf O O O O Hf Hf O O O O O O O O O O Hf O O O O O Hf Hf Hf Hf O Hf O Hf O O O O O Hf O O O Sc Sc O Mg Mg O O O Sc O O Sc Mg Mg O", "tags": "100100001000001110111101111100100010100001000010111100110001100001110101211222212111111212221122221122111111212121212111212221212211222212121221111111111111111111", "positions_angstrom": [[3.594, 0.076, 11.816], [1.394, 6.51, 7.353], [8.62, 4.161, 5.096], [1.429, 7.214, 11.031], [8.257, 10.079, 8.636], [5.277, 7.773, 5.568], [3.845, 8.242, 6.136], [9.301, 0.424, 6.534], [5.33, 8.35, 10.035], [4.896, 7.31, 8.846], [1.675, 0.043, 8.721], [8.517, 4.153, 8.224], [9.757, 8.275, 7.267], [2.667, 0.768, 7.684], [6.711, 1.785, 11.107], [6.252, 5.675, 12.754], [6.263, 5.087, 14.221], [6.628, 7.547, 6.422], [4.493, 5.846, 9.346], [1.961, 10.251, 11.73], [3.984, 2.126, 9.839], [8.164, 9.826, 12.305], [4.367, 3.67, 6.138], [6.156, 8.41, 14.033], [1.334, 0.316, 13.066], [3.125, 7.044, 11.154], [8.42, 4.252, 11.201], [0.693, 6.304, 12.113], [2.022, 5.938, 5.971], [6.277, 7.185, 7.988], [7.751, 5.485, 12.078], [3.202, 4.806, 6.004], [3.911, 0.792, 6.674], [8.727, 9.536, 7.185], [6.476, 2.249, 9.57], [3.847, 7.892, 7.74], [10.485, 10.377, 13.882], [3.892, 2.138, 5.716], [4.679, 3.568, 7.728], [0.535, 7.675, 8.074], [0.061, 2.708, 6.265], [7.655, 2.906, 11.709], [7.195, 4.681, 5.766], [7.486, 8.92, 6.354], [1.434, 8.998, 8.318], [0.747, 5.16, 5.254], [9.36, 0.274, 12.738], [3.81, 9.864, 5.893], [0.554, 7.122, 9.646], [7.194, 0.213, 11.267], [7.422, 9.364, 13.669], [2.734, 2.532, 12.313], [7.202, 4.192, 7.304], [10.064, 4.243, 5.915], [8.501, 8.488, 11.48], [3.809, 5.541, 10.777], [5.148, 2.332, 8.656], [7.341, 6.294, 5.705], [0.371, 0.977, 8.52], [3.803, 1.765, 11.411], [1.825, 0.39, 10.276], [2.702, 7.331, 5.381], [9.688, 4.899, 7.367], [8.979, 2.593, 8.34], [5.714, 4.137, 5.288], [1.473, 8.744, 11.579], [2.544, 4.627, 10.707], [8.146, 4.738, 9.668], [9.943, 1.676, 7.389], [5.02, 5.152, 11.803], [5.21, 1.019, 7.67], [5.343, 1.795, 12.014], [9.947, 1.068, 22.564], [9.789, 3.014, 16.995], [4.442, 6.916, 17.45], [1.197, 3.461, 20.548], [2.95, 4.878, 21.03], [1.197, 2.216, 22.136], [8.203, 7.46, 22.139], [6.294, 3.346, 15.338], [6.449, 4.88, 21.029], [8.242, 3.898, 18.297], [0.548, 5.422, 16.562], [9.794, 4.476, 15.293], [1.604, 1.665, 18.036], [2.853, 0.408, 17.095], [6.784, 7.604, 18.19], [8.209, 8.71, 20.557], [10.002, 4.582, 18.975], [1.199, 5.989, 20.749], [9.95, 10.125, 21.042], [1.201, 8.71, 20.556], [1.094, 3.518, 18.116], [1.819, 7.002, 18.075], [9.953, 8.757, 22.519], [2.949, 8.759, 22.512], [8.198, 2.214, 22.134], [2.947, 3.511, 22.504], [6.404, 1.263, 15.21], [6.319, 6.279, 16.809], [9.948, 3.51, 22.51], [4.698, 0.74, 20.745], [1.518, 9.393, 16.633], [7.984, 5.111, 16.684], [6.389, 10.007, 18.936], [2.278, 6.904, 15.249], [4.861, 8.669, 18.418], [2.773, 5.853, 16.81], [4.7, 5.993, 20.741], [6.415, 4.706, 18.886], [6.446, 3.51, 22.5], [2.948, 4.526, 18.804], [2.947, 10.127, 21.038], [8.285, 9.053, 18.293], [2.954, 6.316, 22.558], [7.084, 2.539, 17.316], [8.201, 0.737, 20.75], [4.448, 1.774, 17.75], [3.01, 0.981, 15.172], [2.457, 3.771, 16.451], [2.948, 1.07, 22.56], [8.272, 3.16, 14.778], [1.196, 0.738, 20.751], [4.696, 3.467, 20.546], [6.448, 10.128, 21.038], [5.102, 4.552, 16.628], [6.45, 6.317, 22.557], [4.569, 2.892, 14.386], [8.204, 3.461, 20.548], [8.201, 5.99, 20.746], [0.416, 7.46, 15.715], [4.688, 3.564, 18.397], [4.697, 2.216, 22.13], [4.702, 7.463, 22.136], [9.949, 6.315, 22.562], [9.95, 4.876, 21.034], [10.407, 8.759, 14.098], [1.2, 7.462, 22.14], [4.674, 9.832, 16.839], [6.451, 8.759, 22.51], [2.968, 9.68, 18.87], [4.7, 8.715, 20.554], [6.446, 1.07, 22.558], [1.032, 8.73, 18.45], [9.953, 9.96, 18.994], [6.395, 7.658, 15.394], [7.98, 10.357, 16.9], [8.671, 1.488, 15.982], [1.177, 4.171, 12.102], [10.302, 0.796, 15.148], [9.555, 7.248, 12.829], [7.288, 9.012, 9.854], [0.828, 3.846, 14.068], [4.853, 9.29, 13.687], [9.948, 3.944, 11.376], [2.582, 2.86, 14.668], [9.796, 7.959, 17.377], [5.983, 7.303, 12.785], [4.783, 0.82, 14.252], [4.479, 8.546, 11.826], [6.141, 0.696, 17.26], [9.603, 6.326, 14.551]]}, "run_times": ["melt and quench of 2 cells with the learned potential PET-MAD, 64 runs (162 atoms): 2,001 to 4,975 s each on 4 vCPUs (AMD EPYC, Intel Xeon).", "r²SCAN relaxation, 128 runs (162 atoms): 108 to 693 s each on 16 vCPUs (AMD EPYC, Intel Xeon).", "HSE06 single point, 4 runs (162 atoms): 415 to 692 s each on 16 vCPUs (AMD EPYC)."]}